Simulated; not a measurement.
{"film": "amorphous InGaZnO₄", "defect": "one added O", "series": "Added O atoms in amorphous InGaZnO₄, from site to site", "method": "Plane-wave PAW DFT in our DFT code, at the one k-point (¼, ¼, ¼) and at the film's own fixed lattice. r²SCAN found the structures, with the middle of a smooth cutoff at 330 eV in the searches and then at 540 eV. HSE06, DD-PBE0 and HISS are single points at those structures, at 510 eV. DD-PBE0 has 1/ε∞ = 0.276 of exact exchange, by the film's calculated ε∞, and HISS is a double range-separated hybrid. An even number of electrons was relaxed without spin, and then tested for a lower magnetic state in r²SCAN, but in the hybrids only at a peroxide's saddles with a narrow gap. \"HSE06, relaxed\" is no single point, but has each structure converged again in HSE06. At each charge DFT relaxed starting structures about the site. Where a first round of those gave a form of the wanted sort, with an even number of electrons, a learned potential proposed more. The lowest form of that sort was taken, which needn't be the lowest in the cell. Where hops were searched, it then settled, step by step, into any lower minimum that it reaches with its charge kept, either over less than 0.2 eV or, if that minimum is no hop away, by a way no higher than its lowest hop. The film wasn't annealed about it. At −2 the added O is an oxide ion like the rest, and is taken to be the one that is left over when all O are matched to the perfect film's sites by the least movement. At 0 two O are bonded, as a peroxide. The first starts lay within about 3.5 Å of the chosen O, and were followed wherever they relaxed to. The charge −1, which has one hole within 4.2 Å of the added O, was searched from their forms. A single hole counts as trapped if two atoms have at least 0.45 of its spin in r²SCAN, by Hirshfeld's moments. r²SCAN tends to spread a hole, and to distort the film too little about it. It may find none where a hybrid would, and the hybrids' single points may bind one too weakly. That, or a missed form, would make the correlation energy U too low. So a hole was also relaxed in HSE06 directly, with the metals pushed back from one O near the defect, and the spin set there. It began from r²SCAN's lowest minimum, or from the form with no hole, and r²SCAN's starts may include its result. In \"HSE06, relaxed\", levels and comparisons between sites take the lower of the two forms, unless that hole went over 4.2 Å away. Where it's over 0.1 eV the lower, those comparisons leave out the other methods' values that involve this charge, as a film's means always do. They leave out those values in every method where HSE06's hole didn't stay at the defect, and r²SCAN's lies over 0.2 eV above one that spread or went elsewhere. A formation energy has the Fermi level at the same method's conduction edge, counts O from ½O₂ at rest, and has Kumagai and Oba's correction for a charge's images. A level (q/q′) is the Fermi level at which those charges' lowest forms tie. Unless they say otherwise, levels are counted from the same method's conduction edge in the perfect cell, with its atoms at rest, so a positive one is in the band. The valence edge is that cell's highest filled level, and a level under it means that the holes would rather be in the band. Two charges' forms may lie at different places, and what is calculated from both then includes the energy of that move. The edges are from a 2×2×2 mesh through Γ. Electrons that spread over more than a quarter of the atoms are the band's, and give no value. Atoms' charges and spins, lengths and harmonic wavenumbers are r²SCAN's, the last with all but the defect's own atoms held. A free energy adds the ideal gases, those atoms' modes and an O₂'s spin states, less the chosen O's three modes for each O of the film that those atoms include or replace, and no other change in the film's vibrations or edges. To see whether the glass itself had relaxed, each of r²SCAN's forms was undone and relaxed, which can miss a gain. A form one hop away wasn't, and may include one. It's the end of a hop that was recorded, and others may end lower. In, Ga and Zn count as bonded to O, F or N within 2.65, 2.35 and 2.5 Å, and to Cl within 0.35 more. Two anions are bonded within 2.1 Å, or 2.3 with Cl. A metal's count of O leaves out an added O₂. Its bond to O is broken or made if it passes that length by 0.15 Å on both sides. Coordinates are in Å from the middle of the defect's anions, or from the O that has most of a lone hole, as are a form's distances to the chosen site and to other forms. The film's change leaves out any atom that is added or taken out, with its bonds.", "film's_making": "The film is modelled by 8 cubic, periodic and stoichiometric cells of 168 atoms, with no surface and no hydrogen of their own. A learned potential cooled each from a melt, at 10 K/ps from 1,900 to 700 K, at no pressure. r²SCAN relaxed the cells to zero pressure, though a cube keeps a shear stress of about 1 GPa, and aged them: it put a vacancy (neutral, and +2) or a proton at each O, or a hydride beside each metal atom, relaxed, undid that and relaxed again, and kept any form that was over 0.04 eV lower with no O–O or metal–metal bond. A wider search can still find lower ones. A sputtered or ALD film isn't made so, and its structure may differ.", "known_errors": "At 30 sites of ten such defects in three compositions, r²SCAN's search was repeated with up to twice the starts and other random shakes. Of their 55 forms, 51 kept their energy within 0.05 eV. The other four differed by 0.3 to 0.5 eV (20 to 35% of r²SCAN's mean gap), two each way, so a search can miss a lower form. In cells four times as large, relaxed again in r²SCAN at the lower cutoff and with no new search, 55 formation energies moved by 0.13 eV, and 39 levels by 0.12 (root mean squares; both about 9% of that gap). Those of charged added O, of two holes and of two trapped electrons moved by up to 0.5. At the same structures, 16 r²SCAN levels differed in VASP by 0.04 eV, and 47 formation energies by 0.08 (root mean squares; 3 and 6% of that gap). From each method's conduction edge, 27 two-electron levels of added O, and of N, F or Cl in an O's place, lay on average 0.60 eV higher in r²SCAN than in the RPA with G₀W₀'s edge, and 0.42 higher in HSE06 (20 and 14% of G₀W₀'s gap). DD-PBE0's and HISS's differed from the RPA's by 2 and 4% of it (root mean squares).", "lab_check": "No energy or level of this defect in an amorphous film was compared with a measurement, so those and their trends with composition are unchecked. We found no sound measured energy of a peroxide of In, Ga or Zn. In crystals, the enthalpies of making Li₂O₂, SrO₂ and BaO₂ from their metals' oxides and O₂ were compared with measured ones, at 298 K and with r²SCAN's harmonic modes. HSE06's were too high by 0.29 eV for each added O (a root mean square; 49% of their size), which misses our bar of 0.2 eV, DD-PBE0's by 49%, HISS's by 41% and r²SCAN's by 27%. HSE06's changes between metals were off by 17% of the measured changes, within our bar of 50%. HSE06's gap of amorphous InGaZnO₄ is 21% under measured ones, and DD-PBE0's and HISS's are 8 to 9% over.", "cell": {"atoms": "In24 Ga24 Zn24 O96", "side_Å": 12.96, "film's_density_g/cm³": 5.84}, "site": "cell 4, site 130, an O that was chosen at random, apart from its cell's others", "cell's_gap_eV": {"r²SCAN": 1.54, "HSE06": 2.65, "DD-PBE0": 3.6, "HISS": 3.55, "HSE06, relaxed": 2.73}, "calculated_static_permittivity_in_the_correction": 13.1, "charges": [{"charge": "0", "starting_structures": "45", "it_is": "a peroxide ion", "bonds": ["O–O at 1.481 Å"], "its_anions": [{"atom": "O", "its_metals_(and_how_many_O_each_has)": "Ga at 1.95 Å (5 O), Ga at 2.16 Å (5 O)", "Bader_charge_e": -0.71}, {"atom": "O", "its_metals_(and_how_many_O_each_has)": "Zn at 1.99 Å (5 O), Ga at 2.03 Å (5 O)", "Bader_charge_e": -0.72}], "from_the_chosen_site_Å": 0.55, "film's_change": {"furthest_move": "O by 0.48 Å", "bonds_broken": "1 Ga–O"}, "atoms_within_3.5_Å_xyz": "O -0.09 -0.16 0.72; O 0.09 0.16 -0.72; Ga -1.76 0.65 1.31; Ga -1.46 -0.80 -1.59; Zn 1.93 0.85 -1.02; Ga 1.07 0.96 2.14; O -2.57 0.04 -0.33; O 2.44 0.29 1.00; O -0.93 -2.43 -0.85; O -0.53 2.06 2.01; In 1.15 -2.60 -1.21; Zn -1.81 -2.44 0.86; O -2.08 -1.01 2.20; O 2.57 -1.03 -1.65; O -1.58 2.99 -0.54; Ga 2.85 -1.47 1.39", "its_own_atoms'_wavenumbers_cm⁻¹": [880, 558, 482, 348, 268, 192], "highest_filled_Kohn–Sham_level,_where_it's_over_the_valence_edge_and_lies_at_the_defect,_from_the_conduction_edge_eV": {"r²SCAN": -1.39, "HSE06, relaxed": -2.47}, "formation_energy_eV": {"r²SCAN": 0.28, "HSE06": 0.45, "DD-PBE0": 0.43, "HISS": 0.36, "HSE06, relaxed": 0.45}, "to_add_for_a_free_energy_eV": {"against": "0.2 bar of O₂"}}, {"charge": "−1", "starting_structures": "16, of which 9 trapped their charge on other atoms", "its_anions": [{"atom": "O", "its_metals_(and_how_many_O_each_has)": "Ga at 1.86 Å (5 O), Ga at 1.94 Å (5 O)", "Bader_charge_e": -1.04, "spin": 0.42}], "atoms_with_at_least_0.1_of_the_hole's_spin": [{"atom": "O", "its_metals_(and_how_many_O_each_has)": "Ga at 1.86 Å (5 O), Ga at 1.94 Å (5 O)", "Bader_charge_e": -1.04, "spin": 0.42, "is_the_defect's_own_atom": true}, {"atom": "O", "its_metals_(and_how_many_O_each_has)": "Ga at 1.90 Å (5 O), Zn at 1.95 Å (5 O), Zn at 2.06 Å (4 O)", "Bader_charge_e": -1.06, "spin": 0.39, "from_the_first_Å": 2.33, "is_the_defect's_own_atom": false}], "from_the_chosen_site_Å": 1.26, "film's_change": {"furthest_move": "O by 1.09 Å", "move_over_0.5_Å": "1 O", "bonds_broken": "1 Ga–O", "bonds_made": "1 Zn–O"}, "atoms_within_3.5_Å_xyz": "O 0.00 0.00 0.00; Ga -1.67 0.65 0.48; Ga 1.07 0.97 1.30; O -0.05 0.63 -2.25; O 2.52 0.30 0.16; O -0.54 2.15 1.29; O -2.04 -1.03 1.37; Zn 1.84 0.86 -1.81; O -2.54 0.03 -1.15; O 0.59 -0.06 2.79; Ga -1.39 -0.70 -2.45; O -0.84 -2.30 -1.67; Zn -1.76 -2.42 0.00; Ga 2.89 -1.46 0.56; O 1.89 -2.89 0.01; In 1.20 -2.58 -2.04", "formation_energy_eV": {"r²SCAN": 0.4, "HSE06": 0.65, "DD-PBE0": 0.25, "HISS": 0.27, "HSE06, relaxed": 0.61}, "of_which_the_images'_correction_in_r²SCAN_eV": 0.11, "the_hole_as_it_relaxed_in_HSE06_directly,_with_that_method's_lengths_and_spins": {"its_anions": [{"atom": "O", "its_metals_(and_how_many_O_each_has)": "Zn at 1.94 Å (5 O), Ga at 1.99 Å (5 O), Zn at 2.18 Å (5 O)", "spin": 0.67}], "atoms_with_at_least_0.1_of_the_hole's_spin": [{"atom": "O", "its_metals_(and_how_many_O_each_has)": "Zn at 1.94 Å (5 O), Ga at 1.99 Å (5 O), Zn at 2.18 Å (5 O)", "spin": 0.67, "is_the_defect's_own_atom": true}, {"atom": "O", "its_metals_(and_how_many_O_each_has)": "Ga at 1.87 Å (5 O), Zn at 1.91 Å (4 O), Zn at 1.99 Å (5 O)", "spin": 0.22, "from_the_first_Å": 2.29, "is_the_defect's_own_atom": false}], "from_the_chosen_site_Å": 6.98, "from_the_other_charges'_forms_Å": {"0": 6.9, "−2": 0.2}, "film's_change": {"furthest_move": "Zn by 1.43 Å", "move_over_0.5_Å": "1 Zn, 6 O and 2 Ga", "bonds_broken": "1 In–O, 2 Ga–O and 2 Zn–O", "bonds_made": "1 In–O, 1 Ga–O and 2 Zn–O"}, "formation_energy_eV": {"HSE06, relaxed": 0.56}}}, {"charge": "−2", "starting_structures": "39", "it_is": "an oxide ion", "its_anions": [{"atom": "O", "its_metals_(and_how_many_O_each_has)": "Ga at 1.88 Å (5 O), Zn at 1.93 Å (5 O), Zn at 2.10 Å (4 O), Zn at 2.20 Å (5 O)", "Bader_charge_e": -1.29}], "from_the_chosen_site_Å": 6.95, "film's_change": {"furthest_move": "Zn by 1.42 Å", "move_over_0.5_Å": "3 Zn, 7 O and 1 Ga", "bonds_broken": "1 In–O, 1 Ga–O and 3 Zn–O", "bonds_made": "1 In–O, 2 Ga–O and 2 Zn–O"}, "atoms_within_3.5_Å_xyz": "O 0.00 0.00 0.00; Ga 1.58 0.60 0.83; Zn -0.29 -1.87 -0.37; Zn 0.94 0.32 -1.85; Zn -1.12 -0.19 1.89; O 0.74 0.18 2.56; O -0.34 -0.99 -2.47; O 2.60 -0.22 -0.62; O 0.96 2.45 0.68; O -1.86 -1.91 1.26; O 1.16 -2.97 0.32; O -3.15 -0.07 -0.69; O -2.10 1.50 1.94; In -2.24 -0.03 -2.60; Zn -0.87 3.01 1.40", "its_own_atoms'_wavenumbers_cm⁻¹": [591, 397, 376], "formation_energy_eV": {"r²SCAN": -0.56, "HSE06": -0.77, "DD-PBE0": -1.6, "HISS": -1.67, "HSE06, relaxed": -0.83}, "of_which_the_images'_correction_in_r²SCAN_eV": 0.4, "to_add_for_a_free_energy_eV": {"against": "0.2 bar of O₂"}}], "between_the_charges'_forms_in_r²SCAN_Å": {"0 and −1": 0.8, "0 and −2": 6.8, "−1 and −2": 6.0}, "levels_from_the_conduction_edge_eV": {"(0/−2)": {"r²SCAN": -0.42, "HSE06": -0.61, "DD-PBE0": -1.02, "HISS": -1.02, "HSE06, relaxed": -0.64}, "(0/−1)": {"r²SCAN": 0.12, "HSE06": 0.2, "DD-PBE0": -0.19, "HISS": -0.1, "HSE06, relaxed": 0.11}, "(−1/−2)": {"r²SCAN": -0.96, "HSE06": -1.42, "DD-PBE0": -1.85, "HISS": -1.94, "HSE06, relaxed": -1.39}}, "those_levels_over_the_valence_edge_eV": {"(0/−2)": {"r²SCAN": 1.12, "HSE06": 2.04, "DD-PBE0": 2.58, "HISS": 2.53, "HSE06, relaxed": 2.09}, "(0/−1)": {"r²SCAN": 1.66, "HSE06": 2.85, "DD-PBE0": 3.41, "HISS": 3.46, "HSE06, relaxed": 2.85}, "(−1/−2)": {"r²SCAN": 0.58, "HSE06": 1.23, "DD-PBE0": 1.75, "HISS": 1.61, "HSE06, relaxed": 1.34}}, "correlation_energy_U,_the_second_electron's_level_less_the_first's_eV": {"r²SCAN": -1.08, "HSE06": -1.62, "DD-PBE0": -1.66, "HISS": -1.84, "HSE06, relaxed": -1.5}, "stablest_of_these_charges_at_the_conduction_edge,_before_any_hop": {"r²SCAN": "−2", "HSE06": "−2", "DD-PBE0": "−2", "HISS": "−2", "HSE06, relaxed": "−2"}, "those_methods_agree_on_it": true, "notes": ["At charge −2, this is the form into which it settled while its hops were searched, 0.04 eV under the first search's lowest in r²SCAN.", "At charge −1, the film doesn't go back once the defect is undone, but in r²SCAN stays 0.22 eV over where it began.", "At charge −2, the film doesn't go back once the defect is undone, but in r²SCAN stays 0.10 eV over where it began."], "note_on_the_runs": "A run of rough relaxations has up to four, with the time of all and the steps of the longest.", "run_times": ["rough r²SCAN relaxations of a search, in our DFT code, 46 runs (168 to 169 atoms): 55 to 2,175 s each on 4 vCPUs (AMD EPYC, Intel Xeon).", "relaxations with a learned potential, and not DFT, 2 runs (169 atoms): 6 s each on one shared H100.", "r²SCAN relaxation and single point, in our DFT code, 7 runs (168 to 169 atoms): 176 to 971 s each on 8 vCPUs (AMD EPYC, Intel Xeon).", "single points in HSE06, DD-PBE0, HISS, with the search for lower states, in our DFT code, 4 runs (169 atoms): 41 to 135 s each on one H100.", "HSE06 relaxation and single point, in our DFT code, 6 runs (169 atoms): 24 to 89 s each on one H100.", "r²SCAN force constants by finite differences, in our DFT code, 4 runs (168 to 169 atoms): 215 to 775 s each on 8 vCPUs (AMD EPYC, Intel Xeon).", "the molecule O₂ in each method, in our DFT code (2 atoms): 231 s on 8 vCPUs (AMD EPYC).", "r²SCAN relaxation and single point, in our DFT code (168 atoms): 13 s on one H200.", "single points in HSE06, DD-PBE0, HISS, with the search for lower states, in our DFT code (168 atoms): 51 s on one H200.", "HSE06 relaxation and single point, in our DFT code (168 atoms): 25 s on one H200.", "single points in r²SCAN, HSE06, DD-PBE0, HISS, with the search for lower states, in our DFT code (168 atoms): 118 s on one H200.", "single points in HSE06, with the search for lower states, in our DFT code (168 atoms): 38 s on one H200."]}